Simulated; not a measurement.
{"material": "amorphous Si₆₀Bi₂₅Hf₁₅ oxide", "family": "optical oxide films and glasses", "design": {"base": "Si", "second": "Bi", "second_percent": 25, "third": "Hf", "third_percent": 15, "fourth": null, "fourth_percent": 0}, "nominal_atomic_percent": {"Bi": 8.7, "Hf": 5.22, "O": 65.22, "Si": 20.87}, "method": "One cell of this glass, which learned potentials quenched from the melt and DFT then relaxed. One cell's values scatter about the glass's. Springs kept the hot anions from pairing. So fast a quench leaves more disorder than a real glass has, and the composition may really crystallise or unmix. VASP then calculated the cells in r²SCAN+rVV10 at one k-point, without spin. A cell counts as relaxed if no force is over 0.15 eV/Å. A learned potential proposes how the ions follow a strain or a field, and directions in which it slides are pinned. That can leave one cell's modulus a fifth too high. The moduli are Voigt's averages, an upper bound. Neighbours are counted within 1.32 times the cation's usual distance to its three nearest anions, and their means are over the cations. The mean bond length averages each kind of bond's median. The formation energy is from the elements' crystals and molecules, whose runs had their own cutoff and k-meshes, with no correction. The electrons' responses are plain r²SCAN's. ε∞ and the Born charges are from our DFT code, by perturbation theory on a 3×3×3 mesh, and the ions' part of κ from its r²SCAN+rVV10 forces at one k-point. For the charges and the ions' part, our DFT code first relaxed each cell's atoms and volume again, in r²SCAN+rVV10. ε∞, the other values and any relaxed structure shown are of the cells as VASP had relaxed them. The spectrum is VASP's, of independent electrons on a 2×2×2 mesh, with the empty bands raised by HSE06's shift. Tauc's line is fitted where α is 30,000 to 200,000 per cm, and no gap is given where it ends well below the cells' lowest transitions. The index is at 633 nm, from our DFT code's ε∞, with that spectrum's dispersion.", "check_against_measurements": {"summary": "Against measurements on dense films and bulk glasses of oxides and oxynitrides, this method's mean error, and its root-mean-square error in a change, were: density 1% low and 5% (45 cases); Young's modulus 18% low and 21% (29 cases); index 1% high and 3% (34 cases); dielectric constant κ 3% low and 37% (76 cases); Tauc gap 13% low and 23% (31 cases, and 1 with no value). Over amorphous materials of all sorts, they were 1% high and 2% for 50 bond lengths, and 1% high and 13% for 53 coordination numbers. No formation energy or thermal conductivity was compared. Those cases had ε∞, the Born charges and the forces from VASP, so the index and κ with our DFT code's haven't been compared with measurements.", "properties": {"density": {"bar": "met", "least_change_taken_as_resolved": "12%"}, "Young's modulus": {"bar": "missed, with an error in a change of 21% (23% among films), against a bar of 11% and 64% for predicting no change", "least_change_taken_as_resolved": "26%"}, "refractive index": {"bar": "missed, with an error in a change of 4.1% among films, against a bar of 3.5% and 19% for predicting no change", "least_change_taken_as_resolved": "7%"}, "dielectric constant κ": {"bar": "missed, with an error in a change of 37% (45% among films), against a bar of 15% and 90% for predicting no change", "least_change_taken_as_resolved": "57%"}, "Tauc gap": {"bar": "missed, with an error in a change of 23%, against a bar of 9% and 39% for predicting no change", "least_change_taken_as_resolved": "26%"}, "mean bond length": {"bar": "missed, with an error in a change of 2.7% among films, against a bar of 2% and 22% for predicting no change", "least_change_taken_as_resolved": "4%"}, "mean coordination number": {"bar": "missed, with an error in a change of 13% (15% among films), against a bar of 10% and 69% for predicting no change", "least_change_taken_as_resolved": "17%"}}}, "atoms_in_the_cell": {"Bi": 8, "Hf": 5, "O": 64, "Si": 21}, "density_g_per_cm3": 4.823, "youngs_modulus_gpa": 68.93, "mean_coordination": 4.294, "mean_bond_length_angstrom": 1.844, "formation_energy_ev_per_atom": -2.759, "static_dielectric_constant": 8.056, "refractive_index": 1.77, "tauc_gap_ev": 4.436, "bulk_modulus_gpa": 41.28, "shear_modulus_gpa": 28.211, "electronic_dielectric_constant": 3.045, "hse06_gap_between_levels_at_gamma_ev": 4.264, "failures": [], "structure_from_the_learned_potential": {"cubic_cell_side_angstrom": 11.331, "positions_angstrom": {"Bi": [[7.113, 8.677, 6.805], [6.831, 7.587, 0.806], [2.602, 4.51, 9.515], [4.355, 10.467, 1.151], [8.075, 4.867, 9.477], [10.274, 6.847, 11.079], [1.909, 1.185, 7.493], [10.303, 7.046, 3.296]], "Hf": [[1.967, 8.696, 10.371], [6.752, 0.394, 3.43], [6.014, 10.439, 9.531], [3.647, 8.992, 7.018], [5.871, 1.96, 11.21]], "O": [[2.516, 5.776, 5.462], [11.13, 11.26, 1.928], [9.434, 4.279, 11.086], [10.182, 3.482, 7.547], [9.643, 5.861, 8.312], [3.655, 8.377, 3.487], [7.263, 4.949, 4.165], [3.252, 1.401, 5.12], [9.502, 10.125, 6.469], [9.521, 1.891, 1.09], [4.729, 0.293, 10.572], [0.01, 5.316, 6.099], [2.478, 1.388, 0.929], [5.026, 5.188, 5.523], [7.921, 9.639, 9.465], [8.44, 10.967, 4.089], [9.279, 8.523, 4.457], [7.375, 0.564, 10.462], [0.951, 5.008, 3.507], [9.469, 0.305, 8.751], [2.542, 9.095, 8.593], [4.299, 3.14, 0.506], [0.221, 1.172, 10.963], [7.266, 3.204, 0.554], [3.493, 4.531, 7.635], [1.97, 10.306, 3.188], [2.315, 9.093, 5.554], [7.754, 6.689, 10.443], [5.329, 8.995, 5.517], [3.733, 11.238, 7.047], [6.039, 2.7, 9.274], [5.804, 9.306, 11.302], [0.925, 7.913, 3.537], [4.0, 7.057, 7.127], [1.727, 3.895, 1.114], [7.278, 2.299, 3.611], [9.404, 7.718, 1.486], [5.113, 2.192, 6.809], [9.153, 3.428, 5.082], [11.045, 10.603, 4.448], [5.882, 0.761, 1.64], [7.071, 6.65, 6.249], [0.421, 11.096, 7.619], [1.614, 3.317, 5.279], [0.763, 4.978, 8.664], [7.714, 2.638, 7.206], [5.48, 9.069, 8.148], [2.312, 1.581, 9.53], [5.104, 6.397, 0.455], [9.913, 1.275, 6.361], [8.959, 4.024, 2.45], [5.59, 0.305, 4.987], [2.904, 6.013, 1.87], [3.167, 2.897, 3.001], [3.223, 8.372, 0.659], [0.09, 8.469, 10.467], [1.065, 1.404, 3.652], [6.46, 0.362, 7.96], [5.959, 7.126, 3.84], [0.279, 6.127, 1.33], [2.108, 10.592, 10.972], [2.689, 6.503, 10.514], [9.584, 10.81, 11.281], [5.872, 9.684, 2.964]], "Si": [[8.815, 3.351, 0.953], [0.638, 11.221, 3.287], [1.798, 0.825, 10.878], [6.356, 1.968, 7.866], [1.24, 4.896, 5.107], [9.562, 10.058, 4.802], [2.283, 2.285, 4.21], [10.177, 0.0, 7.337], [8.645, 10.986, 9.986], [5.199, 8.573, 3.942], [10.439, 0.638, 0.67], [10.837, 4.978, 7.651], [9.189, 2.702, 6.526], [6.328, 5.979, 4.973], [3.566, 6.782, 0.596], [3.782, 5.628, 6.478], [2.148, 8.848, 3.974], [2.986, 2.867, 1.376], [1.463, 5.282, 1.969], [8.132, 3.632, 3.82], [4.536, 0.916, 5.998]]}}, "structure_relaxed_by_dft": {"cubic_cell_side_angstrom": 11.289, "positions_angstrom": {"Bi": [[7.114, 8.663, 6.798], [6.807, 7.558, 0.864], [2.582, 4.482, 9.502], [4.308, 10.425, 1.153], [7.998, 4.821, 9.449], [10.202, 6.814, 10.988], [1.914, 1.228, 7.459], [10.246, 6.97, 3.261]], "Hf": [[1.934, 8.655, 10.334], [6.738, 0.389, 3.404], [5.972, 10.394, 9.501], [3.632, 8.942, 6.997], [5.852, 1.959, 11.167]], "O": [[2.506, 5.757, 5.428], [11.092, 11.188, 1.912], [9.436, 4.246, 11.016], [10.177, 3.464, 7.533], [9.563, 5.847, 8.276], [3.656, 8.336, 3.465], [7.267, 4.941, 4.159], [3.21, 1.377, 5.118], [9.476, 10.073, 6.459], [9.482, 1.87, 1.094], [4.694, 0.314, 10.523], [11.283, 5.326, 6.083], [2.478, 1.385, 0.945], [5.012, 5.152, 5.501], [7.887, 9.593, 9.392], [8.413, 10.906, 4.084], [9.232, 8.455, 4.461], [7.34, 0.558, 10.416], [0.924, 4.985, 3.493], [9.442, 0.314, 8.714], [2.515, 9.06, 8.561], [4.286, 3.156, 0.505], [0.225, 1.163, 10.913], [7.253, 3.218, 0.526], [3.452, 4.464, 7.591], [1.983, 10.268, 3.169], [2.301, 9.037, 5.529], [7.739, 6.661, 10.448], [5.306, 8.977, 5.512], [3.72, 11.199, 7.041], [6.028, 2.701, 9.227], [5.788, 9.288, 11.271], [0.921, 7.87, 3.482], [3.98, 7.007, 7.124], [1.71, 3.884, 1.106], [7.284, 2.288, 3.598], [9.309, 7.671, 1.462], [5.1, 2.203, 6.764], [9.168, 3.427, 5.055], [11.017, 10.534, 4.434], [5.868, 0.786, 1.627], [7.048, 6.616, 6.266], [0.453, 11.05, 7.59], [1.587, 3.307, 5.278], [0.746, 5.019, 8.657], [7.709, 2.63, 7.165], [5.446, 9.02, 8.135], [2.323, 1.639, 9.514], [5.076, 6.364, 0.426], [9.912, 1.266, 6.323], [8.952, 4.024, 2.43], [5.563, 0.308, 4.95], [2.879, 6.001, 1.868], [3.156, 2.901, 3.009], [3.214, 8.363, 0.673], [0.05, 8.488, 10.426], [1.044, 1.403, 3.634], [6.432, 0.354, 7.909], [5.962, 7.106, 3.841], [0.239, 6.108, 1.326], [2.13, 10.56, 10.923], [2.646, 6.501, 10.482], [9.538, 10.752, 11.234], [5.87, 9.652, 2.951]], "Si": [[8.806, 3.341, 0.937], [0.64, 11.169, 3.272], [1.807, 0.835, 10.839], [6.345, 1.964, 7.817], [1.216, 4.888, 5.095], [9.535, 9.99, 4.791], [2.258, 2.281, 4.203], [10.166, 11.286, 7.309], [8.611, 10.936, 9.932], [5.192, 8.547, 3.938], [10.401, 0.62, 0.661], [10.783, 4.983, 7.637], [9.192, 2.694, 6.495], [6.32, 5.953, 4.976], [3.547, 6.769, 0.594], [3.762, 5.582, 6.456], [2.142, 8.797, 3.946], [2.979, 2.871, 1.383], [1.437, 5.273, 1.958], [8.133, 3.626, 3.804], [4.52, 0.911, 5.977]]}}, "run_times": ["r²SCAN response to a field in our DFT code, 8 runs (98 to 103 atoms): 34 to 45 s each on one H100.", "r²SCAN+rVV10 relaxation in our DFT code, 4 runs (98 to 103 atoms): 50 to 147 s each on 8 vCPUs (AMD EPYC, Intel Xeon).", "r²SCAN+rVV10 force constants in our DFT code, along moves proposed by the learned potential PET-MAD-S 1.6, 4 runs (98 to 103 atoms): 140 to 229 s each on 8 vCPUs (AMD EPYC)."]}